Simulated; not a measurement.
{"formula": "NaCl3", "space_group": "Pnma", "property": "quasiparticle band gap", "method": {"name": "G₀W₀ from r²SCAN, without phonons or spin–orbit coupling", "program": "dft", "known_error": "In our tests on 44 semiconductors without heavy atoms, none an oxide, G₀W₀ from r²SCAN missed the measured band gap by 0.15 eV on average, and was more often too wide."}, "notes": ["Excitons absorb light below this gap: in our calculations on halides by 0.1 eV in a network with a narrow gap, as in PbI₂, and by 0.5 to 2.3 eV where the gap is wide or the complexes are separate, as in NaCl, LiF and Cs₂TiBr₆.", "The DFT code gives the quasiparticle levels, and our own scripts extrapolate them in plane waves and k-points and interpolate them onto a denser mesh of k-points.", "Coordinates of k are in the reciprocal axes of the conventional cell.", "The remaining notes are on the crystal's structure and ground state.", "DFT overbinds the Cl₃⁻ ion. In our test of the free ion, Cl⁻ and Cl₂ bind by 1.07 eV in CCSD(T), but by 1.50 in r²SCAN and 1.29 in HSE06. So a crystal that holds it can seem more stable than it is, by about that difference for each ion. In our tests on three salts of Br₃⁻ and I₃⁻, which are measured from the solid halogens, r²SCAN and HSE06 differed by under 0.1 eV, against 0.6 to 0.7 for those of F₃⁻."], "caution": "The crystal's structure or ground state is in some doubt; see the notes after the results.", "values": {"band_gap_eV": 5.3, "gap_type": "direct, or nearly so", "valence_top_at": "zone-boundary point k = (0, 0, 0.5)", "conduction_bottom_at": "zone-boundary point k = (0, 0, 0.5)", "least_direct_gap_eV": 5.3, "numerical_error_eV": 0.06, "quasiparticle_weight_at_valence_top": 0.76, "quasiparticle_weight_at_conduction_bottom": 0.77, "gap_between_the_same_states_in_r²SCAN_eV": 2.93, "gap_between_the_same_states_with_bare_exchange_eV": 11.3}, "structure": {"cell": {"a": 8.424, "b": 5.596, "c": 8.096}, "sites": [["Na", "4c", 0.1832, 0.25, 0.0594], ["Cl", "4c", 0.1219, 0.25, 0.552], ["Cl", "4c", 0.3592, 0.25, 0.363], ["Cl", "4c", 0.417, 0.25, 0.7919]], "relaxed_in": "r²SCAN", "starting_structure": "a calculated one from the Open Quantum Materials Database"}, "ground_state": {"method": "r²SCAN", "program": "dft", "energy_above_hull_meV_per_atom": 72, "band_gap_eV": 2.93, "magnetic_order": "none"}, "notes_on_the_results": {"notes": ["Other k-points, in another valley or along a flat band, lie so near an edge in energy that whether the gap is direct is too close to tell. Taken at face value, the valence band is 0.01 eV lower at Γ than at the zone-boundary point k = (0, 0, 0.5), and the conduction band is 0.04 eV higher at the zone-boundary point k = (0.5, 0, 0) than at the zone-boundary point k = (0, 0, 0.5).", "On 16 k-points, with the screening and the empty bands cut off at 100 eV, G₀W₀'s gap is an unconverged 5.31 eV. Extrapolating the mesh, from 8 and 16 points, changes that by 0.00 eV. Extrapolating the basis, by runs with harder PAW files and cutoffs of up to 260 eV on a coarser mesh, and by a remainder that is fitted to higher cutoffs in small cells, changes it by −0.01 eV. The numerical error is about ±0.06 eV, mostly from the basis.", "The remaining notes are on the crystal's structure and ground state.", "Another structure of this formula, one from OQMD in space group R-3m, lies 13 meV per atom below the crystal."]}, "run_times": {"this_property": ["G₀W₀@r²SCAN quasiparticle energies with their ground state, 4 runs (16 atoms): from 10 s (2 k-points, 927 bands, 100 eV screening cutoff) to 43 s (2 k-points, 1,897 bands, 165 eV screening cutoff) on 4 vCPUs (AMD EPYC), summing to 1.7 min.", "G₀W₀@r²SCAN quasiparticle energies with their ground state, 2 runs (16 atoms): 28 s (16 k-points, 927 bands, 100 eV screening cutoff) and 2.0 min (2 k-points, 3,693 bands, 260 eV screening cutoff) on 16 vCPUs.", "r²SCAN single point with band energies (16 atoms, 24 k-points, bands at 2 k-points): 5 s on 4 vCPUs (AMD EPYC).", "Together these used 47 vCPU-minutes."]}}